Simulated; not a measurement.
{"formula": "SI2O6", "space_group": "C2/c", "property": "infrared spectrum", "method": {"name": "r²SCAN+rVV10, from the harmonic vibrations at Γ and the Born charges, with the response to a field in r²SCAN", "program": "dft", "known_error": "In our tests of r²SCAN on 200 measured infrared and Raman lines of 41 crystals, half of the frequencies were within 1.6% and nine in ten within 7%, soft ones worst, but no intensity was compared with a measurement."}, "notes": ["By symmetry, the optical modes are 13Ag + 14Bg, seen in Raman spectra alone; and 12Au + 12Bu, seen in infrared spectra alone.", "Only a few kinds of bond are examined in naming a mode's motion, so it may also stretch others.", "The lines are at their harmonic, transverse frequencies. Stability away from Γ wasn't calculated. Intensities are areas, averaged over directions and for a mole of the formula as it's written. A relative one has the largest as 100, and is null where symmetry forbids the line. Brackets give the direction of the field that is absorbed. Only the main shares of the kinetic energy are given.", "The values leave out spin–orbit coupling.", "The remaining notes are on the crystal's structure and ground state.", "The gap in r²SCAN+rVV10 is typically 20 to 30% too narrow, by our tests."], "structure": {"cell": {"a": 15.198, "b": 4.681, "c": 9.826, "beta": 125.14}, "sites": [["S", "4e", 0, 0.1852, 0.25], ["I", "8f", 0.1635, 0.2898, 0.7531], ["O", "8f", 0.0215, 0.3615, 0.1471], ["O", "8f", 0.0947, 0.0025, 0.3686], ["O", "8f", 0.2159, 0.4902, 0.1417]], "relaxed_in": "r²SCAN+rVV10", "starting_structure": "a calculated one from the Materials Project"}, "values": {"infrared_active_lines": 24, "strongest_line_cm-1": 1023, "its_intensity_km_per_mol": 2311, "total_intensity_km_per_mol": 11978, "highest_polar_longitudinal_frequency_cm-1": 1148, "lines": [{"frequency_cm-1": 35, "symmetry": "Ag", "relative_intensity": null, "raman_active": true, "kinetic_energy": "I 79%, O 18%"}, {"frequency_cm-1": 37, "symmetry": "Bg", "relative_intensity": null, "raman_active": true, "kinetic_energy": "I 74%, O 20%"}, {"frequency_cm-1": 60, "symmetry": "Ag", "relative_intensity": null, "raman_active": true, "kinetic_energy": "O 78%, S 16%", "motion": "shifts SO₄ groups"}, {"frequency_cm-1": 68, "symmetry": "Au (∥ b)", "relative_intensity": 10, "raman_active": false, "kinetic_energy": "O 71%, I 17%"}, {"frequency_cm-1": 72, "symmetry": "Bg", "relative_intensity": null, "raman_active": true, "kinetic_energy": "I 74%, O 24%"}, {"frequency_cm-1": 80, "symmetry": "Bg", "relative_intensity": null, "raman_active": true, "kinetic_energy": "O 80%, I 17%", "motion": "turns SO₄ groups"}, {"frequency_cm-1": 85, "symmetry": "Bu (⊥ b)", "relative_intensity": 1, "raman_active": false, "kinetic_energy": "O 80%, I 16%", "motion": "turns SO₄ groups"}, {"frequency_cm-1": 94, "symmetry": "Au (∥ b)", "relative_intensity": 1, "raman_active": false, "kinetic_energy": "I 70%, O 29%"}, {"frequency_cm-1": 102, "symmetry": "Ag", "relative_intensity": null, "raman_active": true, "kinetic_energy": "I 75%, O 25%"}, {"frequency_cm-1": 104, "symmetry": "Bu (⊥ b)", "relative_intensity": 10, "raman_active": false, "kinetic_energy": "O 59%, I 23%, S 17%"}, {"frequency_cm-1": 109, "symmetry": "Bg", "relative_intensity": null, "raman_active": true, "kinetic_energy": "O 73%"}, {"frequency_cm-1": 114, "symmetry": "Bu (⊥ b)", "relative_intensity": 2, "raman_active": false, "kinetic_energy": "O 62%, S 19%, I 18%"}, {"frequency_cm-1": 119, "symmetry": "Bg", "relative_intensity": null, "raman_active": true, "kinetic_energy": "O 52%, S 31%, I 17%", "motion": "shifts SO₄ groups"}, {"frequency_cm-1": 158, "symmetry": "Au (∥ b)", "relative_intensity": 48, "raman_active": false, "kinetic_energy": "O 74%, I 23%"}, {"frequency_cm-1": 161, "symmetry": "Ag", "relative_intensity": null, "raman_active": true, "kinetic_energy": "O 78%, I 18%"}, {"frequency_cm-1": 181, "symmetry": "Bg", "relative_intensity": null, "raman_active": true, "kinetic_energy": "I 61%, O 34%"}, {"frequency_cm-1": 185, "symmetry": "Bu (⊥ b)", "relative_intensity": 4, "raman_active": false, "kinetic_energy": "I 72%, O 24%"}, {"frequency_cm-1": 189, "symmetry": "Au (∥ b)", "relative_intensity": 12, "raman_active": false, "kinetic_energy": "O 78%, I 21%", "motion": "turns SO₄ groups"}, {"frequency_cm-1": 191, "symmetry": "Bg", "relative_intensity": null, "raman_active": true, "kinetic_energy": "O 80%, I 16%", "motion": "turns SO₄ groups"}, {"frequency_cm-1": 192, "symmetry": "Bu (⊥ b)", "relative_intensity": 52, "raman_active": false, "kinetic_energy": "O 86%", "motion": "turns SO₄ groups"}, {"frequency_cm-1": 197, "symmetry": "Ag", "relative_intensity": null, "raman_active": true, "kinetic_energy": "O 78%, I 21%", "motion": "turns SO₄ groups"}, {"frequency_cm-1": 210, "symmetry": "Ag", "relative_intensity": null, "raman_active": true, "kinetic_energy": "I 90%"}, {"frequency_cm-1": 216, "symmetry": "Au (∥ b)", "relative_intensity": 0, "raman_active": false, "kinetic_energy": "I 89%"}, {"frequency_cm-1": 279, "symmetry": "Bu (⊥ b)", "relative_intensity": 2, "raman_active": false, "kinetic_energy": "O 96%"}, {"frequency_cm-1": 281, "symmetry": "Bg", "relative_intensity": null, "raman_active": true, "kinetic_energy": "O 96%"}, {"frequency_cm-1": 403, "symmetry": "Au (∥ b)", "relative_intensity": 0, "raman_active": false, "kinetic_energy": "O 99%", "motion": "bends SO₄ groups"}, {"frequency_cm-1": 404, "symmetry": "Ag", "relative_intensity": null, "raman_active": true, "kinetic_energy": "O 99%", "motion": "bends SO₄ groups"}, {"frequency_cm-1": 428, "symmetry": "Ag", "relative_intensity": null, "raman_active": true, "kinetic_energy": "O 93%"}, {"frequency_cm-1": 430, "symmetry": "Au (∥ b)", "relative_intensity": 2, "raman_active": false, "kinetic_energy": "O 94%"}, {"frequency_cm-1": 433, "symmetry": "Bu (⊥ b)", "relative_intensity": 3, "raman_active": false, "kinetic_energy": "O 81%, I 18%"}, {"frequency_cm-1": 440, "symmetry": "Bg", "relative_intensity": null, "raman_active": true, "kinetic_energy": "O 80%, I 18%"}, {"frequency_cm-1": 492, "symmetry": "Ag", "relative_intensity": null, "raman_active": true, "kinetic_energy": "O 98%", "motion": "bends SO₄ groups"}, {"frequency_cm-1": 502, "symmetry": "Au (∥ b)", "relative_intensity": 13, "raman_active": false, "kinetic_energy": "O 96%", "motion": "bends SO₄ groups"}, {"frequency_cm-1": 512, "symmetry": "Ag", "relative_intensity": null, "raman_active": true, "kinetic_energy": "O 95%", "motion": "stretches I–O"}, {"frequency_cm-1": 513, "symmetry": "Au (∥ b)", "relative_intensity": 46, "raman_active": false, "kinetic_energy": "O 95%", "motion": "stretches I–O"}, {"frequency_cm-1": 561, "symmetry": "Bu (⊥ b)", "relative_intensity": 44, "raman_active": false, "kinetic_energy": "O 73%, S 27%", "motion": "bends SO₄ groups"}, {"frequency_cm-1": 563, "symmetry": "Bg", "relative_intensity": null, "raman_active": true, "kinetic_energy": "O 74%, S 25%", "motion": "bends SO₄ groups"}, {"frequency_cm-1": 565, "symmetry": "Au (∥ b)", "relative_intensity": 1, "raman_active": false, "kinetic_energy": "O 74%, S 26%", "motion": "bends SO₄ groups"}, {"frequency_cm-1": 565, "symmetry": "Ag", "relative_intensity": null, "raman_active": true, "kinetic_energy": "O 73%, S 26%", "motion": "bends SO₄ groups"}, {"frequency_cm-1": 587, "symmetry": "Bu (⊥ b)", "relative_intensity": 17, "raman_active": false, "kinetic_energy": "O 94%", "motion": "stretches I–O"}, {"frequency_cm-1": 587, "symmetry": "Bg", "relative_intensity": null, "raman_active": true, "kinetic_energy": "O 93%", "motion": "stretches I–O"}, {"frequency_cm-1": 630, "symmetry": "Bu (⊥ b)", "relative_intensity": 4, "raman_active": false, "kinetic_energy": "O 82%, S 17%", "motion": "bends SO₄ groups"}, {"frequency_cm-1": 639, "symmetry": "Bg", "relative_intensity": null, "raman_active": true, "kinetic_energy": "O 84%, S 15%", "motion": "bends SO₄ groups"}, {"frequency_cm-1": 956, "symmetry": "Au (∥ b)", "relative_intensity": 6, "raman_active": false, "kinetic_energy": "O 97%", "motion": "stretches S–O symmetrically"}, {"frequency_cm-1": 958, "symmetry": "Ag", "relative_intensity": null, "raman_active": true, "kinetic_energy": "O 97%", "motion": "stretches S–O symmetrically"}, {"frequency_cm-1": 1023, "symmetry": "Au (∥ b)", "relative_intensity": 100, "raman_active": false, "kinetic_energy": "O 58%, S 42%", "motion": "stretches S–O antisymmetrically"}, {"frequency_cm-1": 1023, "symmetry": "Bu (⊥ b)", "relative_intensity": 71, "raman_active": false, "kinetic_energy": "O 56%, S 44%", "motion": "stretches S–O antisymmetrically"}, {"frequency_cm-1": 1025, "symmetry": "Ag", "relative_intensity": null, "raman_active": true, "kinetic_energy": "O 58%, S 42%", "motion": "stretches S–O antisymmetrically"}, {"frequency_cm-1": 1026, "symmetry": "Bg", "relative_intensity": null, "raman_active": true, "kinetic_energy": "O 56%, S 43%", "motion": "stretches S–O antisymmetrically"}, {"frequency_cm-1": 1069, "symmetry": "Bu (⊥ b)", "relative_intensity": 69, "raman_active": false, "kinetic_energy": "O 56%, S 44%", "motion": "stretches S–O antisymmetrically"}, {"frequency_cm-1": 1087, "symmetry": "Bg", "relative_intensity": null, "raman_active": true, "kinetic_energy": "O 55%, S 44%", "motion": "stretches S–O antisymmetrically"}]}, "ground_state": {"method": "r²SCAN+rVV10", "program": "dft", "energy_above_hull_meV_per_atom": 0, "magnetic_order": "none"}, "notes_on_the_results": {"notes": ["The Born charges, as means over directions and each element's atoms, are 5.05 for S, 3.82 for I and −2.11 for O. A line's dipole needn't follow from the mean Born charges, since their principal values run from 2.16 to 6.88 for S, from 0.87 to 5.49 for I and from −4.80 to −0.55 for O."]}, "run_times": {"this_property": ["r²SCAN+rVV10 finite-difference Γ-point phonons with their ground state (18 atoms, 60 k-points): 2.5 min on 16 vCPUs (AMD EPYC).", "r²SCAN DFPT permittivity and Born charges with their ground state (18 atoms, 60 k-points, further k-points of its own for the field's response): 42 s on 16 vCPUs (AMD EPYC).", "Together these used 51 vCPU-minutes."]}}